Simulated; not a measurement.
{"formula": "CsIO3", "space_group": "R3m", "property": "an insulator's gap by self-consistent GW, with excitons in the screening", "method": {"name": "QSGW with the vertex, starting from the crystal as relaxed in r²SCAN", "program": "VASP 6.6.1; our DFT code", "as_run": ["QSGW with the vertex, by VASP on top of our DFT code's G₀W₀, on the structure that r²SCAN relaxed in our DFT code, without spin–orbit coupling or phonons. Starting from HSE06, the levels and orbitals are iterated in both G and the screening, first plainly and then with the attraction between electrons and holes in the screening."], "by_quantity": ["band gap, least direct gap: QSGW with the vertex"], "in_general": "Quasiparticle self-consistent GW, with a vertex that adds the attraction between electrons and holes to its screening, and so removes most of plain QSGW's excess. A like method missed measured gaps by 0.3 eV on average over 101 crystals (Großmann and colleagues, 2025). Spin–orbit coupling and phonons, which both narrow gaps, are left out. Our DFT code calculates the first step and VASP the further cycles. Our own scripts extrapolate the first step in plane waves and k-points, add the cycles' change, corrected for their coarse mesh, and interpolate onto denser bands.", "caveats": ["The vertex's step is from 16 k-points, with 17 filled bands and 36 empty ones. The numerical error is about ±0.29 eV, its largest part from the vertex's bands and cycles."]}, "notes": ["QSGW with the vertex, by VASP on top of our DFT code's G₀W₀, on the structure that r²SCAN relaxed in our DFT code, without spin–orbit coupling or phonons. Starting from HSE06, the levels and orbitals are iterated in both G and the screening, first plainly and then with the attraction between electrons and holes in the screening.", "The attraction between electrons and holes makes the electrons screen more strongly, and that is what narrows the gap."], "structure": {"cell": {"a": 6.632, "c": 8.122}, "sites": [["Cs", "3a", 0, 0, 0], ["I", "3a", 0, 0, 0.4823], ["O", "9b", 0.1399, 0.8601, 0.3787]], "relaxed_in": "r²SCAN", "starting_structure": "a calculated one from the Open Quantum Materials Database"}, "values": {"band_gap_by_QSGW_with_the_vertex_in_eV": 6.03, "least_direct_gap_by_QSGW_with_the_vertex_in_eV": 6.03}, "notes_on_the_results": {"notes": ["Band gap by QSGW with the vertex: 6.03 eV, direct, at the zone-boundary point k = (0, 1, 0.5). Here k is in the reciprocal axes of the conventional cell.", "Between the two edge states HSE06 gives a gap of 4.30 eV, one step of GW from it gives 5.85, QSGW gives 6.63 and QSGW with the vertex gives 6.03.", "Spin–orbit coupling narrows r²SCAN's gap by 0.20 eV, which isn't included."], "on_the_method": {"uncertainty_of_the_calculation": {"band gap": "0.29 eV"}}}, "run_times": {"this_calculation": ["Our DFT code, G₀W₀@HSE06 quasiparticle energies with their ground state, 2 runs (5 atoms, 256 bands, 100 eV screening cutoff): 42 s (32 k-points) and 80 s (4×4×4 k-mesh) on 4 vCPUs.", "Our DFT code, G₀W₀@r²SCAN quasiparticle energies with their ground state, 4 runs (5 atoms, 4 k-points): from 4 s (256 bands, 100 eV screening cutoff) to 39 s (1,895 bands, 400 eV screening cutoff) on 4 vCPUs, summing to 79 s.", "Our DFT code, r²SCAN single point with band energies, 2 runs (5 atoms, 108 k-points): 6 s (bands at 1 k-point) and 8 s (bands at 9 k-points) on 4 vCPUs.", "Our DFT code, r²SCAN+SOC single point with band energies (5 atoms, 108 k-points, with a search for the band edges over many further k-points): 6 s on 16 vCPUs (AMD EPYC)."]}}